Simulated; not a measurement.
{"material": "amorphous SiO₂/largely crystalline HfO₂ with an oxide layer of 50% Be and 50% Y", "family": "dipole layers between amorphous silica and largely crystalline hafnia", "design": {"dopant": "Be", "codopant": "Y", "share": 50}, "added_cations_1e14_per_cm2": {"Be": 3.63, "Y": 3.63}, "method": "Learned potentials made this structure. NEP89 quenched the two films, and PET-MAD relaxed them, and then, with every mass set to 25 u, melted the middle of the stack at 5000 K, held it at 3200 K for 4.5 ps, cooled it to 1400 K in 9 ps and then to 100 K, and relaxed it. r²SCAN at 500 eV (PAW, Γ point, dipole correction) then relaxed it for up to 12 steps, towards 0.12 eV/Å. Atoms tagged 0 stayed where the potentials put them, and those tagged 2 moved as one body. The undoped stacks' and crystalline oxides' values were calculated beforehand in the DFT code, with the same PAW files. A threshold shift is the vacuum step of a blank, which is the same stack with a layer of HfO₂, less this stack's.", "check_against_measurements": "This method missed its check: for six elements, differences between mean shifts were 0.32 V off, where 0.25 was allowed and predicting no change gives 0.44. That supports a large change's direction, and not its size. The other quantities are unchecked. No measured shift was compared for Be. Measured with Y alone, in other stacks: −0.14 V for 0.1 nm of its oxide, and −0.22 V for 0.7 nm (Zheng et al., IEEE Transactions on Electron Devices, 2022).", "limits": "There is no silicon channel, gate metal or fixed charge, and the layer was put at the interface by hand. The potentials have no explicit long-range electrostatics. PET-MAD's energies favour large dipoles more than r²SCAN's do, so it probably exaggerates differences between layers. The slab's free faces can set its gap. The melt's height is fixed by an assumed volume for each oxide, which the added thickness mostly repeats.", "note": "This is one small glass. Its step scatters from glass to glass by 0.6 to 1.2 V, depending on the layer, so only the mean of many is a prediction. A state's shares are as the DFT code divides it among the atoms, and another division would give other shares.", "zero_of_the_shifts": "The blank only adds HfO₂ to HfO₂, which should shift nothing, yet its vacuum step lies 0.26 ± 0.05 V from that of the stack with no layer, for an unknown cause. So the zero of these shifts is unsure by about that much, and those from the blank were mostly more negative than the measured ones. This layer's mean shift is negative from the blank and positive from the stack with no layer, so the calculation doesn't show which way it moves a threshold.", "threshold_shift_of_all_cells_V": {"mean": -0.148, "standard_error": 0.07, "cells": 128, "mean_from_the_stack_with_no_layer": 0.117}, "r2SCAN": {"vacuum_step_hafnia_less_silica_eV": 0.218, "slab_gap_eV": 3.59, "highest_filled_state_shares": {"Si": 0.0, "O": 0.95, "Hf": 0.05, "Y": 0.0, "Be": 0.0}, "lowest_empty_state_shares": {"Si": 0.25, "O": 0.66, "Hf": 0.01, "Y": 0.08, "Be": 0.0}, "threshold_shift_V": -1.61, "largest_force_left_eV_per_angstrom": 0.106, "dopants": {"Be": {"effective_coordination_number": 3.21, "oxygen_bond_angstrom": 1.547, "share_of_its_oxygens_on_Si": 0.0, "share_of_its_oxygens_on_Hf": 0.91}, "Y": {"effective_coordination_number": 4.9, "oxygen_bond_angstrom": 2.228, "share_of_its_oxygens_on_Si": 0.47, "share_of_its_oxygens_on_Hf": 0.59}}, "Si_O_Si_bridges": 44, "oxygens_on_one_Si": 8, "O_O_bonds": 0}, "structure_from_the_learned_potentials": {"cell_angstrom": [10.5, 10.5, 28.0], "elements": "Si O O O O O O O O O Si Si O Si O O O O O Si O O Si Si Si O O Si O O O O O Si Si Si Si O O O Si O Si O O Si O Si O O O O O O O Si Si O O Si O Si Si O O Si O O O O O Si Hf Hf O Hf Hf O O O Hf O Hf O O O O O O O O O O O Hf Hf O O O O O O O O O O O Hf O O O Hf O Hf Hf O Hf O O Hf O Hf Hf O O Hf O O Hf O O Hf Hf O Hf O O O Hf O Hf O O Hf Y O Be O O Y O Y Y O Be O O O O Be Be O", "tags": "010010000000111110100001100110100011110101010110101010110010011000011110111212122212222222211122112221121221121212111212122211122111212111121221111111111111111111", "positions_angstrom": [[1.001, 0.464, 6.06], [0.818, 9.634, 10.153], [0.733, 9.462, 5.434], [10.414, 1.648, 5.719], [2.448, 0.285, 11.922], [9.079, 9.995, 8.398], [3.467, 5.588, 7.273], [7.79, 6.24, 5.072], [2.524, 7.428, 5.447], [0.857, 7.606, 7.385], [3.625, 1.691, 6.524], [9.263, 5.832, 5.655], [9.393, 2.364, 12.31], [8.046, 9.173, 11.513], [8.387, 0.234, 11.354], [5.405, 5.166, 14.344], [7.816, 6.164, 11.302], [1.061, 4.887, 7.622], [0.268, 10.243, 12.927], [0.24, 6.236, 8.015], [2.949, 3.075, 7.011], [9.174, 3.035, 7.752], [0.988, 7.881, 5.783], [9.485, 6.639, 11.017], [4.337, 3.468, 10.278], [4.939, 6.402, 5.124], [7.831, 2.153, 5.694], [8.668, 2.116, 13.858], [10.273, 6.37, 9.606], [4.55, 7.909, 7.205], [5.072, 2.403, 9.342], [6.599, 3.22, 7.752], [0.977, 0.293, 7.666], [2.572, 4.368, 7.885], [9.014, 1.63, 10.908], [0.061, 0.036, 9.001], [1.021, 6.85, 13.166], [7.224, 8.931, 10.154], [10.41, 6.859, 5.063], [7.255, 8.749, 12.824], [3.802, 6.824, 6.24], [7.933, 2.478, 10.065], [9.294, 2.764, 6.128], [7.759, 4.889, 9.25], [5.089, 1.95, 5.856], [6.658, 5.611, 10.172], [3.08, 4.144, 9.444], [7.906, 3.385, 8.729], [7.357, 3.006, 14.144], [3.947, 0.714, 7.758], [9.367, 8.227, 11.331], [9.305, 6.053, 7.279], [10.276, 1.395, 9.905], [6.349, 5.993, 7.234], [2.286, 5.927, 13.491], [4.008, 0.839, 11.72], [7.565, 9.588, 8.728], [6.233, 4.165, 5.298], [1.59, 8.124, 12.264], [6.339, 5.727, 5.628], [6.504, 0.295, 8.503], [5.034, 0.836, 8.959], [1.215, 9.63, 11.773], [2.498, 0.951, 5.613], [7.126, 8.416, 7.709], [6.422, 2.822, 6.165], [9.533, 4.225, 5.403], [10.395, 6.047, 12.218], [5.834, 6.836, 9.498], [3.783, 2.499, 11.489], [4.532, 0.134, 10.334], [5.906, 7.376, 7.94], [9.795, 6.29, 16.298], [8.956, 3.972, 18.669], [3.894, 1.75, 18.768], [8.802, 7.135, 22.509], [4.989, 0.177, 17.987], [1.798, 8.389, 20.924], [6.057, 8.06, 15.048], [1.801, 0.414, 21.119], [3.55, 9.801, 21.408], [5.3, 8.389, 20.926], [8.713, 8.149, 18.765], [0.054, 5.985, 22.932], [3.55, 3.178, 22.879], [8.801, 5.662, 21.122], [0.051, 8.425, 22.881], [5.299, 3.138, 20.923], [7.046, 3.177, 22.878], [7.05, 8.427, 22.884], [3.552, 0.738, 22.933], [1.635, 9.224, 16.75], [2.599, 5.305, 16.37], [5.111, 3.514, 16.712], [3.551, 4.55, 21.408], [0.051, 9.8, 21.41], [3.597, 4.415, 19.249], [3.54, 0.656, 16.653], [0.051, 3.176, 22.877], [7.05, 0.738, 22.937], [1.801, 3.14, 20.923], [2.711, 3.098, 14.202], [0.709, 6.778, 17.815], [3.551, 5.987, 22.935], [5.919, 6.209, 17.253], [8.8, 8.389, 20.926], [5.302, 0.413, 21.118], [3.397, 4.799, 14.708], [6.344, 1.591, 18.815], [5.3, 5.664, 21.119], [1.275, 0.827, 15.351], [7.05, 9.8, 21.412], [5.227, 8.654, 17.43], [1.802, 7.134, 22.506], [4.91, 7.55, 19.02], [8.095, 5.69, 15.207], [5.206, 3.302, 18.73], [8.8, 0.413, 21.123], [7.571, 9.789, 18.914], [5.301, 1.885, 22.506], [8.603, 6.003, 17.987], [8.8, 1.885, 22.508], [5.3, 7.135, 22.508], [7.049, 5.988, 22.932], [3.662, 9.4, 19.216], [1.72, 8.387, 18.577], [6.926, 7.21, 19.328], [0.051, 0.737, 22.933], [1.802, 1.886, 22.506], [9.475, 0.535, 16.529], [10.47, 9.176, 19.238], [1.916, 4.99, 18.193], [7.049, 4.55, 21.408], [10.29, 4.348, 16.852], [0.052, 4.55, 21.407], [7.884, 3.102, 17.004], [0.203, 4.599, 19.355], [6.449, 0.399, 16.499], [7.974, 0.97, 17.776], [1.803, 5.664, 21.116], [0.113, 2.291, 16.612], [3.547, 8.428, 22.878], [8.8, 3.139, 20.924], [6.713, 4.132, 15.695], [6.323, 10.198, 14.401], [9.123, 8.207, 16.707], [2.265, 10.488, 16.202], [5.481, 4.595, 10.74], [3.066, 6.816, 18.768], [6.885, 6.678, 13.706], [9.657, 2.092, 18.453], [1.256, 1.841, 13.421], [10.268, 9.57, 15.208], [10.005, 2.632, 14.646], [3.014, 1.88, 17.546], [1.856, 2.83, 17.433], [8.336, 0.561, 14.1], [4.876, 0.498, 12.991], [0.201, 7.284, 14.538], [5.8, 7.571, 16.465], [7.037, 5.972, 18.367], [6.956, 4.486, 19.22]]}, "structure_after_r2SCAN": {"cell_angstrom": [10.5, 10.5, 28.0], "elements": "Si O O O O O O O O O Si Si O Si O O O O O Si O O Si Si Si O O Si O O O O O Si Si Si Si O O O Si O Si O O Si O Si O O O O O O O Si Si O O Si O Si Si O O Si O O O O O Si Hf Hf O Hf Hf O O O Hf O Hf O O O O O O O O O O O Hf Hf O O O O O O O O O O O Hf O O O Hf O Hf Hf O Hf O O Hf O Hf Hf O O Hf O O Hf O O Hf Hf O Hf O O O Hf O Hf O O Hf Y O Be O O Y O Y Y O Be O O O O Be Be O", "tags": "010010000000111110100001100110100011110101010110101010110010011000011110111212122212222222211122112221121221121212111212122211122111212111121221111111111111111111", "positions_angstrom": [[1.001, 0.464, 6.06], [0.832, 9.717, 10.127], [0.733, 9.462, 5.434], [10.414, 1.648, 5.719], [2.456, 0.392, 11.886], [9.079, 9.995, 8.398], [3.467, 5.588, 7.273], [7.79, 6.24, 5.072], [2.524, 7.428, 5.447], [0.857, 7.606, 7.385], [3.625, 1.691, 6.524], [9.263, 5.832, 5.655], [9.422, 2.535, 12.131], [8.128, 9.247, 11.477], [8.494, 0.279, 11.236], [5.311, 5.412, 14.1], [7.846, 6.218, 11.268], [1.061, 4.887, 7.622], [0.24, 10.454, 12.814], [0.24, 6.236, 8.015], [2.949, 3.075, 7.011], [9.174, 3.035, 7.752], [0.988, 7.881, 5.783], [9.519, 6.675, 11.016], [4.349, 3.503, 10.256], [4.939, 6.402, 5.124], [7.831, 2.153, 5.694], [8.662, 2.37, 13.66], [10.29, 6.37, 9.596], [4.55, 7.909, 7.205], [5.054, 2.424, 9.309], [6.599, 3.22, 7.752], [0.977, 0.293, 7.666], [2.572, 4.368, 7.885], [9.054, 1.69, 10.809], [0.053, 0.071, 8.984], [1.034, 7.015, 13.151], [7.231, 8.956, 10.168], [10.41, 6.859, 5.063], [7.389, 8.954, 12.839], [3.802, 6.824, 6.24], [7.878, 2.446, 10.017], [9.294, 2.764, 6.128], [7.791, 4.89, 9.248], [5.089, 1.95, 5.856], [6.695, 5.625, 10.169], [3.079, 4.171, 9.433], [7.906, 3.385, 8.729], [7.297, 3.208, 13.822], [3.947, 0.714, 7.758], [9.409, 8.27, 11.265], [9.305, 6.053, 7.279], [10.3, 1.49, 9.788], [6.349, 5.993, 7.234], [2.307, 6.14, 13.516], [4.006, 0.906, 11.686], [7.565, 9.588, 8.728], [6.233, 4.165, 5.298], [1.591, 8.27, 12.226], [6.339, 5.727, 5.628], [6.504, 0.295, 8.503], [5.039, 0.851, 8.956], [1.218, 9.765, 11.747], [2.498, 0.951, 5.613], [7.126, 8.416, 7.709], [6.422, 2.822, 6.165], [9.533, 4.225, 5.403], [10.458, 6.124, 12.203], [5.854, 6.844, 9.492], [3.773, 2.554, 11.453], [4.534, 0.159, 10.325], [5.906, 7.376, 7.94], [9.635, 6.702, 16.123], [8.763, 4.445, 18.452], [3.774, 2.265, 18.543], [8.617, 7.67, 22.246], [4.866, 0.657, 17.829], [1.613, 8.924, 20.662], [5.83, 8.349, 14.875], [1.617, 0.95, 20.857], [3.366, 10.336, 21.146], [5.116, 8.924, 20.664], [8.516, 8.601, 18.541], [-0.131, 6.52, 22.67], [3.366, 3.713, 22.617], [8.616, 6.198, 20.86], [-0.134, 8.96, 22.619], [5.114, 3.674, 20.661], [6.862, 3.712, 22.616], [6.866, 8.962, 22.622], [3.367, 1.273, 22.67], [1.518, 9.642, 16.527], [2.394, 5.735, 16.249], [4.883, 3.994, 16.358], [3.366, 5.085, 21.146], [-0.134, 10.335, 21.148], [3.479, 4.942, 18.999], [3.414, 1.094, 16.473], [-0.133, 3.712, 22.615], [6.865, 1.273, 22.675], [1.617, 3.675, 20.661], [2.664, 3.362, 14.106], [0.488, 7.27, 17.626], [3.367, 6.522, 22.673], [5.575, 6.712, 17.206], [8.615, 8.924, 20.664], [5.118, 0.949, 20.856], [3.401, 4.98, 14.79], [6.221, 2.121, 18.598], [5.115, 6.199, 20.857], [1.157, 1.225, 15.175], [6.866, 10.335, 21.15], [5.054, 9.156, 17.207], [1.618, 7.67, 22.244], [4.736, 8.01, 18.792], [7.906, 5.949, 15.032], [5.052, 3.818, 18.455], [8.615, 0.948, 20.861], [7.338, 10.25, 18.71], [5.117, 2.42, 22.244], [8.381, 6.469, 17.759], [8.616, 2.42, 22.246], [5.116, 7.67, 22.246], [6.864, 6.523, 22.67], [3.47, 9.915, 18.971], [1.534, 8.891, 18.378], [6.767, 7.691, 19.141], [-0.133, 1.273, 22.671], [1.617, 2.422, 22.244], [9.361, 0.977, 16.371], [10.262, 9.697, 18.964], [1.754, 5.516, 18.063], [6.865, 5.086, 21.146], [10.07, 4.764, 16.627], [-0.133, 5.086, 21.145], [7.687, 3.514, 16.811], [-0.007, 5.115, 19.106], [6.346, 0.878, 16.321], [7.862, 1.42, 17.626], [1.619, 6.2, 20.854], [-0.003, 2.732, 16.434], [3.362, 8.963, 22.616], [8.615, 3.674, 20.662], [6.641, 4.335, 15.338], [6.344, 10.443, 14.36], [8.892, 8.637, 16.442], [2.164, 10.904, 16.004], [5.51, 4.605, 10.696], [2.856, 7.326, 18.586], [6.71, 6.97, 13.58], [9.504, 2.581, 18.259], [1.245, 2.148, 13.255], [10.154, 9.959, 15.066], [9.936, 3.012, 14.436], [2.88, 2.32, 17.329], [1.722, 3.267, 17.237], [8.367, 0.821, 13.954], [4.901, 0.614, 12.941], [0.114, 7.553, 14.412], [5.522, 7.988, 16.308], [6.826, 6.449, 18.178], [6.766, 4.986, 18.978]]}, "run_times": ["melt and quench of 2 cells with the learned potential PET-MAD, 64 runs (162 atoms): 2,547 to 5,842 s each on 4 vCPUs (AMD EPYC, Intel Xeon).", "r²SCAN relaxation, 128 runs (162 atoms): 96 to 943 s each on 16 vCPUs (AMD EPYC, Intel Xeon).", "HSE06 single point, 4 runs (162 atoms): 410 to 901 s each on 16 vCPUs (AMD EPYC, Intel Xeon)."]}